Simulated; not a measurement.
{"formula": "La2Ir2Sn", "space_group": "C2/c", "property": "plasma frequency and Fermi velocity", "method": {"name": "r²SCAN", "program": "The DFT code and BoltzTraP2 26.3.1", "known_error": "In our tests on 28 metals, its plasma frequencies missed the measured ones by 13% in the median and were mostly too high, most of all in the magnets Fe and FeSn, at 1.7 and 2.6 times the measured."}, "notes": ["BoltzTraP2 interpolated the bands from 1800 irreducible k-points. The sums over the Fermi surface are at 300 K, without spin–orbit coupling. The plasma frequency is Drude's, unscreened. All electrons are taken to have one mean free path λ, which isn't calculated. Correlations that make electrons heavier are left out."], "structure": {"cell": {"a": 10.239, "b": 5.781, "c": 8.26, "beta": 103.8}, "sites": [["La", "8f", 0.1462, 0.1606, 0.1476], ["Ir", "8f", 0.1409, 0.3649, 0.495], ["Sn", "4e", 0, 0.6516, 0.25]], "relaxed_in": "r²SCAN", "starting_structure": "a calculated one from the Open Quantum Materials Database"}, "values": {"plasma_frequency_eV": 2.15, "rms_fermi_velocity_1e5_m_per_s": 2.79, "resistivity_times_mean_free_path_1e-16_ohm_m2": 32.2, "lowest_plasma_frequency_eV": 1.8, "highest_plasma_frequency_eV": 2.56, "resistivity_times_mean_free_path_along_best_axis_1e-16_ohm_m2": 23.9, "resistivity_times_mean_free_path_along_worst_axis_1e-16_ohm_m2": 42.8}, "ground_state": {"method": "r²SCAN", "program": "dft", "energy_above_hull_meV_per_atom": 0, "magnetic_order": "none"}, "notes_on_the_results": {"notes": ["The plasma frequency is 2.56 eV at 17° from c, 2.01 along b and 1.80 at 17° from the normal to the bc plane, with a root mean square of 2.15. On their own k-mesh, these sums have 0.54 states per eV and atom at the Fermi level.", "The resistivity times λ is 23.9 × 10⁻¹⁶ Ω m² at 16° from c, 35.5 along b and 42.8 at 16° from the normal to the bc plane, with a harmonic mean of 32.2."]}, "run_times": {"this_property": ["r²SCAN single point with band energies, 8 runs (10 atoms, 200 k-points): from 14 s (bands at 88 k-points) to 44 s (bands at 617 k-points) on 16 vCPUs (AMD EPYC), summing to 4.4 min.", "BoltzTraP2, band interpolation and Boltzmann transport, 4 runs (10 atoms, 6 bands): from 3 s (88 irreducible k-points) to 13 s (1,800 irreducible k-points) on 4 vCPUs (AMD EPYC), summing to 25 s.", "Together these used 73 vCPU-minutes."]}}